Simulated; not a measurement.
{"formula": "Mg3RhIr2Sn3", "space_group": "P-62m", "property": "orbital make-up of the electronic states", "method": {"name": "r²SCAN, with Löwdin's projections of the states", "program": "our DFT code", "known_error": "In our tests on 61 crystals, our DFT code and VASP agreed within 0.05 eV on a centre and 1 point on a share nine times in ten, but another choice of orbitals often changes a share by 10 to 60% of itself, and typically moves a centre by 0.1 eV, or by 0.3 for an early metal's d and 0.7 for a metal's p."}, "notes": ["Our DFT code projects the states on free atoms' orbitals, made orthogonal by Löwdin's method, and our own script averages over energy, so counts and shares are approximate.", "A shell's centre is the mean energy of the middle 80% of its filled states, over all its element's atoms, and its marks are the means around their 10% and 90% points. Its count includes its share of the bonds, so a formally empty shell has one too.", "Energies are from the Fermi level, and states are counted down to −12 eV, or −17 for Sn 5s and Sn 5p. A shell may have gaps between its marks, so its centre is a mean and needn't be a level. Weight in a distant band can pull a mark far out, and the centre too.", "Densities of states are of both spins, and are converged to about 5%, except beside narrow peaks and in dips. Those at the Fermi level are averaged over about 0.1 eV, so beside a steep edge they take in its tail.", "The rest of the states lies in shells that aren't named, such as most elements' outer s, or in no orbital, as between the atoms. Most metals' empty p shells aren't projected on, so their neighbours' counts and shares take in part of that weight.", "These states are calculated without spin–orbit coupling, which would split Ir 5d and Sn 5p."], "structure": {"cell": {"a": 7.52, "c": 3.291}, "sites": [["Mg", "3f", 0.3853, 0, 0], ["Rh", "1a", 0, 0, 0], ["Ir", "2d", "1/3", "2/3", 0.5], ["Sn", "3g", 0.7158, 0, 0.5]], "relaxed_in": "r²SCAN", "starting_structure": "a calculated one from the Alexandria database"}, "values": {"filled_shells": {"Rh 4d": {"electrons_per_atom": 8.6, "centre_eV": -2.72, "lower_mark_eV": -4.7, "upper_mark_eV": -1.2}, "Ir 5d": {"electrons_per_atom": 8.4, "centre_eV": -2.36, "lower_mark_eV": -4.1, "upper_mark_eV": -1.0}, "Sn 5s": {"electrons_per_atom": 1.5, "centre_eV": -7.95, "lower_mark_eV": -9.9, "upper_mark_eV": -2.8}, "Sn 5p": {"electrons_per_atom": 3.0, "centre_eV": -3.64, "lower_mark_eV": -6.6, "upper_mark_eV": -0.7}}, "states_at_the_fermi_level_per_eV_per_atom": 0.44, "mean_states_per_eV_per_atom_in_ranges_from_the_fermi_level": {"−1.5 to 0 eV": 0.58, "−0.3 to 0 eV": 0.48, "0 to 0.3 eV": 0.31, "0 to 1.5 eV": 0.32}, "shares_at_the_fermi_level_percent": {"Sn 5p": 34, "Ir 5d": 30, "Rh 4d": 12, "Sn 5s": 6, "the rest": 19}, "states_at_the_fermi_level_per_eV_per_atom_of_its_element": {"Rh 4d": 0.46, "Ir 5d": 0.6, "Sn 5s": 0.073, "Sn 5p": 0.44}}, "ground_state": {"method": "r²SCAN", "program": "our DFT code", "energy_above_hull_meV_per_atom": 55, "magnetic_order": "none"}, "notes_on_the_results": {"notes": ["Within 1.5 eV of the Fermi level the density of states, per eV and atom and averaged over about 0.1 eV, is highest (1.05) at the lower end of that range. Within 1.5 eV of the Fermi level it is lowest (0.23) at +1.45 eV."]}, "run_times": {"this_property": ["Our DFT code, r²SCAN single point with density of states (9 atoms, 396 k-points, 2,000-point k-mesh for the density of states): 22 s on 16 vCPUs (AMD EPYC)."]}}